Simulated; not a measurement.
{"formula": "Sr2ZnP2", "space_group": "Ibam", "property": "point defect", "of": {"defect": "Li on Zn's site"}, "method": {"name": "r²SCAN+rVV10 supercell at one k-point, searched from several starting structures in PBEsol, corrected for its size, and set against HSE06's band edges", "program": "VASP 6.6.1, with our DFT code for the band edges and the permittivity, and pydefect 0.10.1 for the correction", "known_error": "Twenty-four acceptors' levels were 0.26 eV from measured ones on average, and mostly too deep; formation energies were 0.5 eV off for Schottky and Frenkel pairs, nearly all in halides, and a like calculation of neutral oxygen vacancies was 0.8 eV off."}, "notes": ["Charges from +1 to −1 were calculated, in a supercell of 50 atoms whose images lie 11.6 Å apart. There, at one mean-value k-point, away from Γ, VASP relaxed seven defect structures with PBEsol, and then, with r²SCAN+rVV10, the best at each charge that the defect held. A relaxation stops, often at its first step in the second functional, once it is predicted to gain under 4 meV more in the first or 8 meV in the second, and that gain is counted. One that runs out of steps may have up to 50 meV left. The size correction (after Kumagai and Oba) uses a static permittivity of 14 to 21 by axis.", "Only the nearest neighbours are listed, so longer bonds may be left out."], "caution": "The crystal's structure or ground state is in some doubt; see the notes after the results.", "structure": {"cell": {"a": 6.443, "b": 12.456, "c": 6.173}, "sites": [["Sr", "8j", 0.1912, 0.3594, 0], ["Zn", "4a", 0, 0, 0.25], ["P", "8j", 0.2089, 0.1109, 0]], "relaxed_in": "r²SCAN+rVV10", "starting_structure": "a calculated one from the Open Quantum Materials Database"}, "values": {"host_band_gap_eV": 1.4, "stable_charges": [0, -1], "transition_levels": [{"charges": "0/-1", "above_valence_band_eV": 0.02, "below_conduction_band_eV": 1.38, "kind": "shallow acceptor"}], "formation_energy_with_fermi_level_at_valence_band_top_eV": {"0": 0.65, "-1": 0.67}, "formation_energy_with_fermi_level_in_mid_gap_eV": -0.03, "growth_for_these_energies": {"favours_the_defect": "most", "chemical_potentials_from_elements_at_0_K_eV": {"Li": -0.97, "Zn": -0.58}, "in_equilibrium_with": ["solid SrP from the Materials Project", "solid LiSrP from the Materials Project"]}}, "ground_state": {"method": "r²SCAN+rVV10", "program": "our DFT code", "energy_above_hull_meV_per_atom": 0, "magnetic_order": "none"}, "notes_on_the_results": {"notes": ["Aligned by the mean electrostatic potential, HSE06's valence-band top lies 0.27 eV below r²SCAN+rVV10's, and its conduction-band bottom 0.14 eV above r²SCAN+rVV10's, whose gap is 0.99 eV with the supercell's settings. Unless it is said below, a deep level stays put while those edges move, so its depth changes by that edge's shift.", "The level (0/−1) is shallow: no deeper state of its hole was found by a search that began in PBEsol, and a hydrogen-like model with a calculated band mass of 0.54 free-electron masses binds it by roughly 0.024 eV.", "At a charge of −1, it has 4 P at 2.56 Å, 4 Sr at 3.00 Å and 2 Zn at 3.04 Å, where Zn had 4 P at 2.47 Å, 4 Sr at 3.07 Å and 2 Zn at 3.09 Å.", "With the Fermi level less than 0.73 eV below the conduction-band bottom its energy is below zero, so it would form until it had pushed the Fermi level back.", "The remaining notes are on the crystal's structure and ground state.", "At its size, the gap in r²SCAN+rVV10 is typically 20 to 40% too narrow, by our tests, and can be under half the real one."]}, "run_times": {"this_property": ["Our DFT code, r²SCAN single point, 2 runs (10 atoms): 10 s (36 k-points) and 14 s (147 k-points) on 4 vCPUs (AMD EPYC).", "Our DFT code, r²SCAN single point with band energies, 2 runs (10 atoms, 36 k-points): 8 s (bands at 8 k-points) and 21 s (bands at 63 k-points) on 4 vCPUs (AMD EPYC).", "Our DFT code, HSE06 single point with band energies (10 atoms, 75 k-points, bands at 1 k-point): 2.1 min on 16 vCPUs (Intel Xeon).", "Our DFT code, r²SCAN single point with band energies (10 atoms, 75 k-points, bands at 4 k-points): 10 s on 4 vCPUs (Intel Xeon).", "Our DFT code, r²SCAN DFPT Γ-point phonons, permittivity and Born charges with their ground state (10 atoms, 96 k-points, further k-points of its own for the field's response): 40 s on 16 vCPUs (Intel Xeon).", "pydefect, finite-size charge corrections, 6 runs: 1 s each on 4 vCPUs (AMD EPYC), summing to 6 s.", "Its runs, timed or not, include those on the perfect crystal, and any on an element, but not those behind its hull of competing phases."]}}